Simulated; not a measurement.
{"reaction": "[RuF₅(H₂O)]⁻ + e⁻ ⇌ [RuF₅(H₂O)]²⁻", "what": "Reduction of Ru(IV) with 5 × fluoride, at a net charge of −1, to Ru(III), with no proton", "ligand": {"name": "fluoride", "as_a_neutral_molecule": "HF", "SMILES_without_its_movable_protons,_and_with_its_donors_numbered": "[F-:1]"}, "about": "An equilibrium in water at 25 °C and infinite dilution, of the sort that decides what wet etches, cleans and polishes dissolve and keep in solution. A complex here has one central atom, and is given in its lowest form found, with whatever number of bound waters that has. Ions and ligands are crossed to fill series, so many of these species would really precipitate, polymerise or react further, or form too slowly to be seen, and none of that is considered.", "series": ["Reduction of M(IV) with 5 × fluoride, at a net charge of −1, to M(III), with no proton", "Reduction of Ru(IV) with 5 × L, at a net charge of −1, to Ru(III), with no proton", "Reduction of Ru(IV) with n × fluoride, at a net charge of −1, to Ru(III), with no proton", "Reduction of Ru(IV) with 5 × fluoride, at a net charge of q, to Ru(III), with no proton"], "method": {"solvent": "There are two models of the water, both inside a continuum. The fuller one gives each solute 12 explicit outer waters, beyond any that are bound to its centre. The other has no outer waters. The continuum has no hydrogen bonds, and hydrates small or highly charged ions too weakly, so without outer waters a reaction that neutralises charge is often too favourable by many powers of ten.", "structures": "The learned potential OrbMol-v2, with a cheap continuum and corrections from DFT, searched the number of bound waters, the donors, the protons' places, the shape and the conformation. The lowest forms were then relaxed in B3LYP-D4 by PySCF, in C-PCM water with SMD's radii, with def2-SVP on H to F, def2-TZVP on heavier atoms (less the main groups' f functions), and diffuse functions on N, chalcogens and halogens. They were ranked by their free energy in ωB97M-V, the main method, less 8 kJ/mol for each bound water, which is our estimate of its gain from outer waters. The lowest was given outer waters, as were any close second and any likely form with one or two more bound waters, which may last only among outer ones. The lowest of those was then taken, by that method and the potential's vibrations, or by DFT's own where those were in doubt. It's used in every method. The model with no outer waters uses the form from which that cluster was begun, which needn't be its own lowest. Except under its clusters, a species is described below as it is with no outer waters.", "outer_waters": "The learned potential searched about 250 arrangements of the outer waters on that form, and B3LYP-D4 relaxed the whole of the likeliest cluster in which the solute keeps its protons and ligands. Its vibrations are from one-sided differences of DFT's forces, less the potential's estimate of their anharmonic error. A solute X has the chemical potential of X(H₂O)₁₂, less that of (H₂O)₁₂ at a twelfth of the liquid's concentration. One minimum so stands for the liquid's many arrangements. Bound waters may come off as it relaxes, which leaves more than 12 outer ones, and those further ones are subtracted at water's own chemical potential. The solute's conformation isn't searched again among the waters, so it may keep an inner hydrogen bond that they would really open. A free ligand, or an ion with only water's ligands, usually has the mean of two or three independent searches. Any CCSD(T) value with outer waters is ωB97M-V's, plus what CCSD(T) changes in the reaction without them, in which each proton is for this counted as H₃O⁺ less H₂O. There is none if a species has another form among the waters.", "free_energies": "All methods share the terms for nuclear motion: a rigid rotor with B3LYP-D4's unscaled harmonic vibrations, from differences of its forces, with Grimme's free-rotor entropy for modes under about 100 cm⁻¹. Small imaginary wavenumbers, which waters' nearly free turns often give, count as real. The terms include the spin's multiplicity and the symmetry number, which for a complex and its clusters is that of its donors on the nearest ideal polyhedron, halved if it's chiral and its ligand isn't. A linear complex has the whole molecule's, if that is larger. Other forms, conformers and orbital degeneracy aren't counted. Solutes are at 1 mol/L, and water is the pure liquid.", "stand_ins": "So it searched again, with a closed-shell element standing in for the centre, for the forms and outer waters of [RuF₅(H₂O)]⁻, and for the forms and outer waters of [RuF₅(H₂O)]²⁻. DFT relaxed both results with the real element, and the second was taken if it was clearly lower or a new form.", "energies": "Final energies are single points by PySCF, in the def2-TZVPD basis with density fitting, in SMD's continuum of water at 25 °C, with SMD18's radii for Br and I and at least 2 Å for each metal. Elements past Kr have def2's scalar-relativistic core potentials, and there is no other relativity, no spin–orbit coupling and no counterpoise correction. The second continuum is C-PCM, with 1.2 times the van der Waals radii (1.32 Å for H, and at least 2.4 Å for metals) and no surface tensions. The values in a vacuum are on the same structures. There most ions with two or more negative charges don't bind their last electrons, which only the basis holds in. Open shells are unrestricted. Several fillings of the centre's open shell were tried where its levels lie close.", "water": "With outer waters, a water molecule's chemical potential is the step from (H₂O)₁₂ to (H₂O)₁₃, by the means of about 16 searches of each. Without them, it's that of one molecule in the continuum, at 55.34 mol/L.", "protons": "With outer waters, the proton's chemical potential is calculated, as the step from (H₂O)₁₂ to H⁺(H₂O)₁₂. Without them it isn't calculated: its hydration free energy is −1112.5 kJ/mol, which Tissandier and colleagues derived from measurements (as given by Kelly, Cramer and Truhlar, J. Phys. Chem. B 111, 408).", "electrons": "The electron is at the standard hydrogen electrode, with H₂ gas at 1 bar calculated in the same method.", "properties": "Charges, spins and Wiberg's bond orders are of ωB97M-V's orbitals in SMD, in intrinsic atomic orbitals that are built on the free atoms' Hartree–Fock orbitals. The frontier levels are that calculation's too, where the lowest empty one is often a diffuse state, and the dipole is about the centre of mass.", "tests": "Of 464 species that were searched again with twice the starts, 13 came out over 14 kJ/mol lower with outer waters, which is 2.5 powers of ten in a constant, and 13 as much higher. The largest fall was 25 kJ/mol. Of 925 searches of outer waters on ions that had several, 1 ended over 25 kJ/mol above their middle one, or the lower of two. Such a stray is left out, but wouldn't be noticed in a complex with a ligand, which nearly always has only one. In 189 reactions with no outer waters, ωB97M-V/def2-QZVPPD was 2.9 kJ/mol from the main method on average (4.2% of their free energies' mean size). In 189 reactions with no outer waters, ωB97M-V by Psi4 was 0.9 kJ/mol from the main method on average (1.3% of their free energies' mean size).", "runs": "The runs below include those on rival forms, whose warnings needn't apply to the forms that are used."}, "results": [{"model": "with 12 outer waters", "equation": "[RuF₅(H₂O)]⁻ + e⁻ ⇌ [RuF₅(H₂O)]²⁻", "known_error": "Against 76 potentials that were measured, or follow from measured constants, ωB97M-V's values with 12 outer waters were 0.20 V off on average (34% of their mean size), with a mean error of +0.12. The other methods' average misses were: PBE0-D3(BJ) 0.19, r²SCAN-D4 0.31, CCSD(T) 0.08 (on 12). Between like-charged cases that differ only in the ion or the ligand, the 104 changes were off by 35% of their measured mean size, and 96% of the 83 of 0.2 V or more had the right sign. Within one oxidation state, the 46 changes were off by 14% of their measured mean size, and 100% of the 35 of 0.2 V or more had the right sign. The check of ωB97M-V, whose marks were 0.3 V, 50% and 85%, was passed. For the 4 with this case's charges, the mean error was +0.44. Too few have this ion or this ligand to give an error for those.", "scatter": "Independent searches of one solute's outer waters scatter by about 6 kJ/mol, which here is a standard deviation of about 0.08 in the value.", "standard potential against the hydrogen electrode, in V": {"ωB97M-V": 0.83, "PBE0-D3(BJ)": 0.48, "r²SCAN-D4": 0.1}, "agreement": "The 3 methods agree in sign, and span 0.73, or 88% of ωB97M-V's value. They share the structures and the model of the water, whose errors aren't in that spread."}, {"model": "with no outer waters", "equation": "[RuF₅(H₂O)]⁻ + e⁻ ⇌ [RuF₅(H₂O)]²⁻", "known_error": "Against 76 potentials that were measured, or follow from measured constants, ωB97M-V's values with no outer waters were 0.47 V off on average (83% of their mean size), with a mean error of +0.43. The other methods' average misses were: PBE0-D3(BJ) 0.36, r²SCAN-D4 0.27, LC-ωPBE-D3(BJ) 0.44, CCSD(T) 0.29 (on 12). Between like-charged cases that differ only in the ion or the ligand, the 104 changes were off by 29% of their measured mean size, and 99% of the 83 of 0.2 V or more had the right sign. Within one oxidation state, the 46 changes were off by 18% of their measured mean size, and 100% of the 35 of 0.2 V or more had the right sign. The check of ωB97M-V, whose marks were 0.3 V, 50% and 85%, was missed. For the 4 with this case's charges, the mean error was +0.18. Too few have this ion or this ligand to give an error for those.", "standard potential against the hydrogen electrode, in V": {"ωB97M-V": 0.4, "PBE0-D3(BJ)": -0.11, "r²SCAN-D4": -0.51, "LC-ωPBE-D3(BJ)": 0.1}, "agreement": "The 4 methods differ in sign, and span 0.91, or 228% of ωB97M-V's value. They share the structures and the model of the water, whose errors aren't in that spread.", "in_another_continuum": {"ωB97M-V in C-PCM": 0.36}}], "free_energy's_parts_kJ_per_mol, with H₂ as the reductant": {"ωB97M-V energy in a vacuum": 1741.6, "ωB97M-V SMD solvation": -646.1, "the protons' cited hydration": -1112.5, "B3LYP-D4 nuclear motion, with spin and symmetry": -21.7, "total with no outer waters": -38.7, "ωB97M-V change to the model with outer waters": -41.4, "total with 12 outer waters": -80.1}, "species": [{"species": "[RuF₅(H₂O)]⁻", "spin": "triplet", "spins_tried": ["triplet", "singlet"], "ωB97M-V_⟨S²⟩": 2.008, "coordination_number": 6, "shape": "octahedral", "opposite_each_other": ["F and F", "F and F", "F and H₂O"], "bonds_to_the_centre": [{"donor": "F", "B3LYP-D4_lengths_Å": [1.891, 1.892, 1.925, 1.952, 1.953], "ωB97M-V_bond_orders": [0.59, 0.58, 0.53, 0.47, 0.47]}, {"donor": "H₂O", "B3LYP-D4_lengths_Å": [2.074], "ωB97M-V_bond_orders": [0.33]}], "ωB97M-V_charges_e": {"Ru": 1.91, "F, on average": -0.62, "H₂O": 0.22}, "ωB97M-V_spin_on_the_centre": 1.68, "most_positive_proton": {"on": "O", "ωB97M-V_charge_e": 0.452, "B3LYP-D4_bond_length_Å": 0.974}, "ωB97M-V_levels_eV": {"highest filled": -9.724, "lowest empty": -1.337}, "ωB97M-V_dipole_D": 9.78, "ωB97M-V_SMD_solvation_energy_kJ_per_mol": -311.1, "B3LYP-D4_zero_point_energy_kJ_per_mol": 92.8, "symmetry_number": 4, "searched": {"relaxations by the learned potential": 704, "constitutions ranked by DFT": 17, "forms that DFT began to relax": 25}, "B3LYP-D4_harmonic_wavenumbers_cm⁻¹": "131 155 171 192 203 210 223 231 254 258 408 503 522 524 540 568 586 782 1580 3703 3777", "B3LYP-D4_atoms_Å": "Ru 0.000 0.000 0.000; F 0.864 -0.236 1.667; F 0.186 -1.873 -0.404; F 1.721 0.364 -0.847; F -0.871 0.307 -1.650; F -1.722 -0.352 0.851; O -0.210 2.022 0.408; H 0.613 2.523 0.556; H -0.820 2.253 1.132", "its_clusters_with_outer_waters": [{"hydrogen_bonds_given_to_the_outer_waters": 2, "hydrogen_bonds_taken_from_them": 6, "ωB97M-V_charge_on_them_e": -0.03, "B3LYP-D4_bonds_to_the_centre_Å": {"F": [1.908, 1.911, 1.939, 1.954, 1.959], "H₂O": [1.987]}, "ωB97M-V_chemical_potential_less_that_with_no_outer_waters_kJ_per_mol": -26.3}], "the_first_cluster's_B3LYP-D4_atoms_Å": "Ru 0.000 0.000 0.000; F 0.953 -0.897 1.389; F -0.127 -1.691 -0.970; F 1.658 0.362 -0.936; F -0.952 0.873 -1.408; F -1.666 -0.411 0.945; O 0.080 1.710 1.008; H 0.935 2.199 1.220; H -0.743 2.319 1.058; O 2.330 2.850 1.702; H 2.208 3.570 2.339; H 2.609 2.051 2.233; O 2.575 2.921 -1.107; H 2.358 1.966 -1.139; H 2.599 3.095 -0.144; O -2.631 -2.417 -1.776; H -1.724 -2.184 -1.481; H -2.602 -3.374 -1.920; O -1.582 0.314 3.687; H -1.585 0.084 2.738; H -1.898 1.248 3.730; O 0.036 3.413 -2.125; H 0.949 3.345 -1.754; H -0.360 2.541 -1.935; O -2.005 3.188 1.140; H -1.908 3.936 0.497; H -2.723 2.596 0.798; O 2.764 0.531 2.975; H 2.293 -0.034 2.333; H 2.129 0.571 3.734; O -3.744 1.264 0.331; H -3.098 0.560 0.547; H -4.484 1.125 0.941; O -2.377 2.971 3.839; H -1.702 3.467 4.327; H -2.233 3.207 2.892; O -3.991 5.386 -2.080; H -3.107 5.306 -1.651; H -3.796 5.615 -3.001; O -1.570 5.072 -0.764; H -1.095 5.876 -0.504; H -0.917 4.522 -1.284; O 0.841 0.625 4.924; H -0.019 0.464 4.456; H 0.913 -0.093 5.571"}, {"species": "[RuF₅(H₂O)]²⁻", "spin": "doublet", "spins_tried": ["doublet", "quartet"], "ωB97M-V_⟨S²⟩": 0.752, "coordination_number": 6, "shape": "octahedral", "opposite_each_other": ["F and F", "F and F", "F and H₂O"], "bonds_to_the_centre": [{"donor": "F", "B3LYP-D4_lengths_Å": [1.999, 2.0, 2.0, 2.0, 2.04], "ωB97M-V_bond_orders": [0.41, 0.41, 0.41, 0.41, 0.37]}, {"donor": "H₂O", "B3LYP-D4_lengths_Å": [2.152], "ωB97M-V_bond_orders": [0.26]}], "ωB97M-V_charges_e": {"Ru": 1.52, "F, on average": -0.73, "H₂O": 0.15}, "ωB97M-V_spin_on_the_centre": 0.9, "most_positive_proton": {"on": "O", "ωB97M-V_charge_e": 0.431, "B3LYP-D4_bond_length_Å": 0.973}, "ωB97M-V_levels_eV": {"highest filled": -7.841, "lowest empty": 0.783}, "ωB97M-V_dipole_D": 10.41, "ωB97M-V_SMD_solvation_energy_kJ_per_mol": -957.2, "B3LYP-D4_zero_point_energy_kJ_per_mol": 88.7, "symmetry_number": 4, "searched": {"relaxations by the learned potential": 1760, "constitutions ranked by DFT": 28, "forms that DFT began to relax": 38}, "other_forms": [{"form": "[RuF₅]²⁻", "spin": "quartet", "shape": "square pyramidal", "donors": {"F": 5}, "free_energy_above_it_with_no_outer_waters_kJ_per_mol": {"ωB97M-V": 51.9, "PBE0-D3(BJ)": 26.1, "r²SCAN-D4": 22.3, "LC-ωPBE-D3(BJ)": 31.5}}], "B3LYP-D4_harmonic_wavenumbers_cm⁻¹": "101 134 144 177 179 200 208 221 222 239 370 436 441 450 451 498 570 673 1595 3724 3794", "B3LYP-D4_atoms_Å": "Ru 0.000 0.000 0.000; F 0.522 1.972 0.000; F 0.814 -0.257 1.809; F -0.824 0.212 -1.810; F 1.748 -0.473 -0.849; F -1.758 0.432 0.848; O -0.552 -2.080 -0.011; H -0.129 -2.560 0.722; H -1.507 -2.190 0.140", "its_clusters_with_outer_waters": [{"hydrogen_bonds_given_to_the_outer_waters": 2, "hydrogen_bonds_taken_from_them": 9, "ωB97M-V_charge_on_them_e": -0.41, "B3LYP-D4_bonds_to_the_centre_Å": {"F": [1.983, 2.002, 2.004, 2.008, 2.066], "H₂O": [2.098]}, "ωB97M-V_chemical_potential_less_that_with_no_outer_waters_kJ_per_mol": -74.7}], "the_first_cluster's_B3LYP-D4_atoms_Å": "Ru 0.000 0.000 0.000; F 0.847 1.847 -0.374; F 0.629 0.109 1.900; F -0.610 -0.090 -1.904; F 1.705 -0.892 -0.480; F -1.761 0.845 0.464; O -0.877 -1.866 0.388; H -0.197 -2.591 0.459; H -1.316 -1.857 1.285; O 1.813 -2.079 2.847; H 1.357 -1.257 2.544; H 1.439 -2.270 3.720; O -0.165 2.284 3.304; H 0.213 1.494 2.860; H -0.240 2.933 2.565; O 4.143 0.011 -0.950; H 4.557 -0.624 -1.554; H 3.251 -0.368 -0.753; O 2.724 2.044 -2.203; H 3.379 1.404 -1.841; H 1.997 2.023 -1.529; O -0.190 3.876 0.985; H -1.069 3.868 0.550; H 0.283 3.159 0.497; O -2.578 0.845 3.000; H -2.420 0.858 2.028; H -1.823 1.384 3.326; O 1.358 0.157 -3.812; H 0.644 -0.018 -3.165; H 1.895 0.845 -3.362; O 0.987 -3.754 0.859; H 1.329 -3.247 1.640; H 0.584 -4.553 1.230; O -1.985 -1.832 2.850; H -2.183 -0.877 3.028; H -1.265 -2.055 3.460; O -2.539 3.229 -0.487; H -2.354 2.358 -0.070; H -2.190 3.089 -1.396; O -1.364 2.341 -2.878; H -1.102 1.452 -2.546; H -1.967 2.162 -3.615; O 3.786 4.563 -2.444; H 3.391 3.660 -2.359; H 3.147 5.058 -2.978"}], "run_times": ["a search by a learned potential (OrbMol-v2, with a cheap continuum), with single points and forces by B3LYP-D4 in C-PCM water in PySCF, 4 runs (9 to 12 atoms): 71 to 159 s each on 8 vCPUs (AMD EPYC, Intel Xeon).", "relaxation of the likeliest forms by B3LYP-D4 in C-PCM water, in PySCF, 9 runs (9 to 12 atoms): 203 to 718 s each on 8 vCPUs (AMD EPYC, Intel Xeon).", "a search by a learned potential (OrbMol-v2, with a cheap continuum and a closed-shell stand-in for the centre), with single points and forces by B3LYP-D4 in C-PCM water in PySCF, 4 runs (9 atoms): 87 to 140 s each on 8 vCPUs (AMD EPYC, Intel Xeon).", "relaxation of the likeliest forms by B3LYP-D4 in C-PCM water, in PySCF, 4 runs (3 to 9 atoms): 17 to 527 s each on 4 vCPUs (AMD EPYC, Intel Xeon).", "a search by a learned potential (OrbMol-v2, with a cheap continuum), with single points by B3LYP-D4 in C-PCM water in PySCF, 5 runs (3 to 12 atoms): 18 to 156 s each on 8 vCPUs (AMD EPYC).", "vibrations by B3LYP-D4 in C-PCM water, in PySCF, 5 runs (2 to 9 atoms): 5 to 226 s each on 4 vCPUs (AMD EPYC, Intel Xeon).", "def2-TZVPD single points in PySCF, in four functionals in SMD water, and in ωB97M-V also in C-PCM and a vacuum, 10 runs (2 to 9 atoms): 5 to 523 s each on 4 vCPUs (AMD EPYC, Intel Xeon).", "a search of outer waters by a learned potential (OrbMol-v2, with a cheap continuum), 2 runs (45 atoms): 437 to 683 s each on 32 vCPUs (AMD EPYC, Intel Xeon).", "relaxation with outer waters by B3LYP-D4 in C-PCM water, in PySCF, 4 runs (45 atoms): 1,347 to 1,984 s each on 16 vCPUs (AMD EPYC).", "a search of outer waters by a learned potential (OrbMol-v2, with a cheap continuum), with a closed-shell stand-in for the centre, 2 runs (45 atoms): 831 to 962 s each on 32 vCPUs (AMD EPYC).", "vibrations with outer waters by B3LYP-D4 in C-PCM water, in PySCF, 4 runs (45 atoms): 1,199 to 1,718 s each on 32 vCPUs (AMD EPYC, Intel Xeon).", "def2-TZVPD single points in PySCF, in three functionals in SMD water, 2 runs (45 atoms): 875 to 1,021 s each on 16 vCPUs (AMD EPYC).", "a search by a learned potential (OrbMol-v2, with a cheap continuum and a closed-shell stand-in for the centre), with single points by B3LYP-D4 in C-PCM water in PySCF, 2 runs (9 atoms): 80 to 141 s each on 8 vCPUs (AMD EPYC).", "relaxation by B3LYP-D4 in C-PCM water, in PySCF (2 atoms): 17 s on 4 vCPUs (AMD EPYC)."]}